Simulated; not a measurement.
{"title": "A matched pair for the selective deposition of Ni: Ni(dmap)₂, with SiMe₃(NMe₂) as the inhibitor, on Cu(111) and on SiOCH", "precursor": "Ni(dmap)₂ [bis(1-dimethylamino-2-propoxo)nickel]", "inhibitor": "SiMe₃(NMe₂) [(dimethylamino)trimethylsilane]", "co-reactant": "H₂ [hydrogen]", "series": ["Selective deposition: each precursor, after SiMe₃(NMe₂) [(dimethylamino)trimethylsilane], on two surfaces. The first is bare Cu(111), and the second is methylated amorphous SiO₂ (a model of SiOCH), with 2.8 Si–CH₃ and 1.4 OH per nm²"], "method": "Plane-wave PAW DFT, on periodic slabs. Learned potentials quenched any glass and proposed the poses and paths, and r²SCAN+rVV10 refined the lowest, so it gives the structures, bond lengths and charges. The other functionals' energies are single points on those structures, with hybrids only where the slab has a gap. A lower pose or path may exist, and only a few sorts of first reaction were searched. On a layer those were up to three sorts at what is left of the surface, and one attack on the inhibitor.", "known_errors": "Such calculations failed our test of whether they predict a measured selectivity. A kinetic rule, which we fixed beforehand, turned their energies into a call of growth on one surface, on the other, or with no selectivity. It was right for 22 of 50 published cases (44%), where always saying “no selectivity” is right for 25. Of the 25 selective cases it got 6 and had 3 backwards, and it called 9 of the other 25 selective. Where all the functionals agreed it was right for 19 of 38. On 24 further cases it got 11, as does that same guess. This tests the slabs, the energies and that rule together, and says nothing of any one energy's accuracy. The simpler comparisons of rates that are given here weren't tested themselves, and neither they nor the methods' agreement should be read as a forecast of whether or where a film grows. Each surface is one small, ideal patch, which is taken to stay as it is. A rate is that of the most reactive site that was found, however scarce, so a face with few such sites can seem as reactive as one with many. Steps, grain boundaries, dirt, later reactions, the precursor's decomposition in the gas and the growth of nuclei are left out, so a ratio of first steps' rates isn't a film's selectivity. This method's transition states missed our check against measurements: r²SCAN+rVV10 put 18 of 19, mostly of small molecules on silicon and metals, lower against the gas than experiments do, and was off by 0.38 eV on average (76% of their mean size, or 3.7 decades in a rate at 250 °C), and rev-vdW-DF2 by 0.30 eV (59%). A second check judged r²SCAN+rVV10's mean errors by pass marks that we fixed beforehand. Its measurements are mostly of small molecules, and its desorptions mostly of weakly bound ones, near 200 K. The 55 free-energy barriers to desorption from metals were 22% off, mostly too high, which passes, but is no better than guessing one value for all (rev-vdW-DF2 was 30% off, mostly too low, and misses). Without Au and Ag r²SCAN+rVV10's error is 32%, which would miss. The 31 on bare oxides and graphite were 18% off, which passes (rev-vdW-DF2 was 29% off, and misses). The 20 prefactors of desorption were 1.5 decades off, mostly too high, which only just passes, but is no better than guessing one value for all. The 16 free-energy barriers to a first reaction on metals were 26% off, mostly too low, which misses (rev-vdW-DF2 was 26% off, mostly too low, and misses). The 14 free-energy barriers to a layer's decomposition on metals were 51% off, mostly too high, which misses, and is no better than guessing one value for all (rev-vdW-DF2 was 50% off, and misses). The worst was four times too high, in a perfect layer that left its fragments no free site, and 3 more layers gave no value. The 10 chances that a precursor reacts at a collision were 4.2 decades off, too high in 8, which misses, and is no better than guessing one value for all (rev-vdW-DF2 was 4.0 decades off, too high in 8, and misses). About half of those references are our estimates from the dose that saturates a face, whereas the calculation is for its best site. The 12 chances that H₂ or CH₄ reacts at a collision with a metal were 1.6 decades off, too high in 12, which passes (rev-vdW-DF2 was 1.0 decades off, too high in 10, and passes). The 43 full layers' densities were 27% off, which misses. On metals the outcome was right for 42 of 43 molecules that react on heating, and 18 of 27 that leave whole, which misses. Another 5 of its slowest cases hadn't ended. No rate was checked for a precursor of Mo, Ru or Hf, on a native oxide, or for any precursor on a layer. The SiOCH slab may not be in its lowest form. ", "definitions": "Energies are electronic ones, in eV, with no zero-point term. A binding energy, a top and a reaction energy count from the surface and the molecule apart, and are negative where they lie lower. A reaction's top is its highest saddle, or what stands in for one, and its products may lie higher still. Its barrier is that top above the whole molecule's bound state, as it's given. No barrier was searched between that state and the gas or a path's start, so the desorption barrier is taken as the binding's size. A reaction's values are those of the site where its path was followed, and its product may lie lower at another. A table of the fastest reaction's rates takes each method's own fastest at each temperature. But on a layer each reaction's way in from the gas was followed too, and gives the top where it's the harder step. A layer's loss counts from the intact layer, with any co-reactant apart. It's that of one of the better-held molecules, so a weaker one may go sooner, and the last ones later. A method that has no value for it is given r²SCAN+rVV10's in the fates. Those and the uptakes are a freshly dosed layer's, before any co-reactant. A star marks what is bound to the surface, and ·H a molecule or ligand that has taken up a hydrogen.", "rates": {"about": "Rates are by transition-state theory, from each named method's energies on r²SCAN+rVV10's structures, with a value for each temperature. The spread is the range of the methods' logarithms. rev-vdW-DF2 and optB88-vdW are close kin, so their agreement shows little. Gases are ideal, with their translation, rigid rotation, symmetry number and spin. Calculated vibrations are r²SCAN+rVV10's harmonic ones, of the whole molecule and of the surface's light atoms that it engages. A small imaginary one counts as real, and any under 50 cm⁻¹ is raised to that. Estimated vibrations come from a rule of ours, which turns a gas's rigid motions into soft vibrations and is fitted to calculated ones, so their prefactors are only typical ones. On 919 calculated states, most of them outside that fit, it misses the free energy's thermal part by 12% on average (about 13-fold in a rate at 280 °C), and by far more with bulky ligands, so it's shifted to match a like calculated state where there is one. For a bulky precursor that is bonded or reacting on an insulator's layer, that shift instead comes from fits of ours to how tightly its structure is held, made on about 4,000 calculated states. With each face left out in turn, they miss those states' thermal part by 5% on average (about threefold in a rate at 250 °C). They're less sure in the most crowded states, and at a top that is no saddle. Every site is taken to cover 0.2 nm², to match the calculated one, to ignore its neighbours and to trap each molecule that strikes it while it's empty. Desorption follows from that by detailed balance. “At once” marks a constant over kT/h, about 10¹³ s⁻¹, where this theory fails and no spread is given. A reaction's rate is how fast an unreacted site is converted for good, if that were its only reaction. A product can fall back until its by-product leaves, or until a further step uses it up, which is assumed to take a second. Only the time that a site spends unreacted is counted, so a rate can exceed that step's. A layer's group that leaves as a molecule counts as lost only once it's in the gas. An H atom that splits off an arriving molecule on a metal is assumed not to return. The rate includes the wait for a molecule, so it can't exceed the collisions, and methods that all reach that limit may still differ on the barrier. Tunnelling, other conformers and a weakly bound molecule's free gliding are left out, so the spread isn't the whole error. These are single steps on an ideal face, and not rates of growth.", "celsius": [150, 250, 350], "pressures_Pa": {"precursor": 10, "inhibitor": 100, "co-reactant": 100}}, "surfaces": {"Cu(111)": {"is": "bare Cu(111)", "work_function_eV": {"r²SCAN+rVV10": 4.94}}, "SiOCH": {"is": "methylated amorphous SiO₂ (a model of SiOCH), with 2.8 Si–CH₃ and 1.4 OH per nm²", "note": "This is one patch of 1.5 nm² of one glass, whose sites differ from each other and from other patches'. It has strained small rings, and hollows about 5 Å deep. Its methyls are all on top, where a real low-k film also has them inside, and often pores.", "slab's_band_edges_from_the_vacuum_eV": {"r²SCAN+rVV10": {"highest_filled": -7.73, "lowest_empty": -1.43}, "HSE06-D3(BJ)": {"highest_filled": -8.57, "lowest_empty": -1.24}}}}, "precursor_on_the_clean_surfaces": {"Cu(111)": {"cell": "1.48 nm², 108 atoms before the gas, 3×3 k-points and 540 eV", "doubts": ["Some of these results are doubtful; see the notes after them."], "whole_molecule": {"held_by": "2 bonds between its O and the face's Cu and 2 bonds between its Ni and the face's Cu", "shortest_distances_Å": {"its O to the face's Cu": 2.04, "its Ni to the face's Cu": 2.64}, "its_most_stretched_bond": "Ni–N, by 14%", "bader_charge_of_the_bound_molecule_e": -0.16, "binding_energy_eV": {"r²SCAN+rVV10": -2.16, "rev-vdW-DF2": -1.36, "optB88-vdW": -1.63, "spread": "0.80 eV (37%)"}, "vibrations": "calculated", "desorption": {"log10_prefactor_per_second_at_250_C": 17.6, "log10_rate_constant_per_second": {"r²SCAN+rVV10": [-7.7, -2.8, 0.4], "rev-vdW-DF2": [1.8, 4.8, 6.9], "optB88-vdW": [-1.4, 2.3, 4.7], "spread": [9.5, 7.6, 6.5]}}}, "fastest_reaction_by_r²SCAN+rVV10_at_250_C": {"equation": "Ni(dmap)₂ → C₁₀H₂₃N₂NiO₂* + H*, by C–H scission", "doubts": ["Some of these results are doubtful; see the notes after them."], "sort": "scission of one of its C–H bonds", "lengths_at_its_top_Å": {"C–H, parting": 1.78}, "bader_charge_of_the_gas's_atoms_at_its_end_e": -0.08, "barrier_eV": {"rev-vdW-DF2": 0.72, "optB88-vdW": 0.8}, "top_eV": {"rev-vdW-DF2": -0.64, "optB88-vdW": -0.83}, "reaction_energy_eV": {"r²SCAN+rVV10": -1.57, "rev-vdW-DF2": -0.86, "optB88-vdW": -1.08, "spread": "0.71 eV (45%)"}, "vibrations": "calculated", "log10_prefactor_per_second_at_250_C": 14.0, "notes_on_the_results": {"doubts": ["By r²SCAN+rVV10 at 250 °C its H could return within a second, so its rate holds only if that H is carried off."]}}, "log10_rate_of_the_fastest_reaction_per_site_per_second": {"r²SCAN+rVV10": [4.1, 4.1], "rev-vdW-DF2": [4.2, 4.2, 4.1], "optB88-vdW": [4.2, 4.2, 4.1]}, "other_reactions": [{"equation": "Ni(dmap)₂ → Ni(dmap)* + dmap*", "doubts": ["Some of these results are doubtful; see the notes after them."], "r²SCAN+rVV10": {"reaction_energy_eV": -2.28}, "notes_on_the_results": {"doubts": ["At 250 °C its product mostly falls back.", "One of its bonds parts where no saddle was located, so its saddle is that of another stage.", "Its reaction energy is that of a lower form of the product, to which no way was calculated."]}}], "notes_on_the_results": {"doubts": ["The lowest pose, at -2.20 eV in r²SCAN+rVV10, has one of the molecule's own bonds open. It isn't taken as the bound molecule, as a reaction's path opens such a bond on its way. That can be easy, and a molecule that settles in that pose is held more firmly, and may face higher barriers, than is given."]}}, "SiOCH": {"cell": "1.45 nm², 109 atoms before the gas, 1×1 k-points and 540 eV", "whole_molecule": {"held_by": "1 hydrogen bond between its O and the face's H", "shortest_distances_Å": {"its O to the face's H": 1.43}, "bader_charge_of_the_bound_molecule_e": 0.09, "binding_energy_eV": {"r²SCAN+rVV10": -1.31, "rev-vdW-DF2": -1.2, "optB88-vdW": -1.56, "HSE06-D3(BJ)": -1.45, "ωB97M-V": -1.37, "spread": "0.36 eV (27%)"}, "vibrations": "calculated", "desorption": {"log10_prefactor_per_second_at_250_C": 18.8, "log10_rate_constant_per_second": {"r²SCAN+rVV10": [4.2, 7.0, 8.9], "rev-vdW-DF2": [5.5, 8.0, 9.7], "optB88-vdW": [1.2, 4.6, 6.8], "HSE06-D3(BJ)": [2.6, 5.7, 7.8], "ωB97M-V": [3.4, 6.4, 8.4], "spread": [4.3, 3.4]}}}, "fastest_reaction_by_r²SCAN+rVV10_at_250_C": {"equation": "O–H* + Ni(dmap)₂ → O–Ni(dmap)* + Hdmap", "doubts": ["Some of these results are doubtful; see the notes after them."], "sort": "exchange of its dmap with the face's O–H", "lengths_at_its_top_Å": {"O–H, parting": 1.17, "H–O, forming": 1.24, "Ni–O, forming": 2.69}, "barrier_eV": {"r²SCAN+rVV10": 0.42, "rev-vdW-DF2": 0.87, "optB88-vdW": 0.8, "HSE06-D3(BJ)": 0.25, "ωB97M-V": 0.31, "spread": "0.62 eV (148%)"}, "top_eV": {"r²SCAN+rVV10": -0.89, "rev-vdW-DF2": -0.34, "optB88-vdW": -0.76, "HSE06-D3(BJ)": -1.2, "ωB97M-V": -1.06, "spread": "0.86 eV (97%)"}, "reaction_energy_with_the_by_product_in_the_gas_eV": {"r²SCAN+rVV10": 0.22, "rev-vdW-DF2": 0.55, "optB88-vdW": 0.33, "HSE06-D3(BJ)": -0.22, "ωB97M-V": 0.02, "spread": "0.77 eV (350%)"}, "desorption_barrier_of_the_by_product_eV": {"r²SCAN+rVV10": 1.36, "rev-vdW-DF2": 0.99, "optB88-vdW": 1.23, "HSE06-D3(BJ)": 1.24, "ωB97M-V": 1.49, "spread": "0.50 eV (37%)"}, "vibrations": "calculated", "log10_prefactor_per_second_at_250_C": 14.0, "notes_on_the_results": {"doubts": ["Another proposed path, which might be lower, came to nothing in DFT.", "The total spin changes on its way, and that crossing wasn't calculated."]}}, "log10_rate_of_the_fastest_reaction_per_site_per_second": {"r²SCAN+rVV10": [3.0, 3.6, 3.8], "rev-vdW-DF2": [-0.6, 0.6, 1.3], "optB88-vdW": [-1.0, 2.6, 3.2], "HSE06-D3(BJ)": [4.2, 4.2, 4.1], "ωB97M-V": [4.1, 4.1, 4.1], "spread": [5.2, 3.6, 2.8]}}}, "inhibitor_on_the_clean_surfaces": {"Cu(111)": {"cell": "0.88 nm², 64 atoms before the gas, 4×4 k-points and 510 eV", "whole_molecule": {"held_by": "no bond or hydrogen bond, going by distances", "shortest_distances_Å": {"its N to the face's Cu": 2.36}, "its_most_stretched_bond": "Si–N, by 4%", "bader_charge_of_the_bound_molecule_e": 0.0, "binding_energy_eV": {"r²SCAN+rVV10": -0.93, "rev-vdW-DF2": -0.66, "optB88-vdW": -0.81, "spread": "0.27 eV (29%)"}, "vibrations": "calculated", "desorption": {"log10_prefactor_per_second_at_250_C": 18.0, "log10_rate_constant_per_second": {"r²SCAN+rVV10": [7.8, 9.7, 11.0], "rev-vdW-DF2": [11.0, 12.4, "at once"], "optB88-vdW": [9.2, 10.9, 12.0], "spread": [3.2, 2.7, null]}}}, "fastest_reaction_by_r²SCAN+rVV10_at_250_C": {"equation": "SiMe₃(NMe₂) → C₅H₁₄NSi* + H*, by C–H scission", "doubts": ["Some of these results are doubtful; see the notes after them."], "sort": "scission of one of its C–H bonds", "lengths_at_its_top_Å": {"C–H, parting": 2.1}, "bader_charge_of_the_gas's_atoms_at_its_end_e": -0.26, "barrier_eV": {"r²SCAN+rVV10": 0.96, "rev-vdW-DF2": 0.87, "optB88-vdW": 0.94, "spread": "0.09 eV (9%)"}, "top_eV": {"r²SCAN+rVV10": 0.03, "rev-vdW-DF2": 0.21, "optB88-vdW": 0.13, "spread": "0.18 eV"}, "reaction_energy_eV": {"r²SCAN+rVV10": -0.37, "rev-vdW-DF2": -0.09, "optB88-vdW": -0.17, "spread": "0.28 eV (76%)"}, "vibrations": "calculated", "log10_prefactor_per_second_at_250_C": 13.2, "notes_on_the_results": {"doubts": ["By r²SCAN+rVV10 at 250 °C its H could return within a second, so its rate holds only if that H is carried off."]}}, "log10_rate_of_the_fastest_reaction_per_site_per_second": {"r²SCAN+rVV10": [0.8, 0.7, 0.7], "rev-vdW-DF2": [-1.3, -1.0, -0.8], "optB88-vdW": [-0.3, -0.2, -0.1], "spread": [2.1, 1.7, 1.5]}, "other_reactions": [{"equation": "SiMe₃(NMe₂) → SiMe₃* + NMe₂*", "r²SCAN+rVV10": {"top_eV": 0.87, "reaction_energy_eV": -0.45}}]}, "SiOCH": {"cell": "1.45 nm², 109 atoms before the gas, 1×1 k-points and 540 eV", "whole_molecule": {"held_by": "1 hydrogen bond between its N and the face's H", "shortest_distances_Å": {"its N to the face's H": 1.68}, "bader_charge_of_the_bound_molecule_e": 0.08, "binding_energy_eV": {"r²SCAN+rVV10": -0.84, "rev-vdW-DF2": -0.79, "optB88-vdW": -0.98, "HSE06-D3(BJ)": -0.88, "ωB97M-V": -0.82, "spread": "0.19 eV (23%)"}, "vibrations": "calculated", "desorption": {"log10_prefactor_per_second_at_250_C": 18.2, "log10_rate_constant_per_second": {"r²SCAN+rVV10": [9.3, 11.0, 12.2], "rev-vdW-DF2": [9.9, 11.5, 12.6], "optB88-vdW": [7.6, 9.7, 11.0], "HSE06-D3(BJ)": [8.8, 10.6, 11.8], "ωB97M-V": [9.5, 11.2, 12.3], "spread": [2.3, 1.8, 1.6]}}}, "fastest_reaction_by_r²SCAN+rVV10_at_250_C": {"equation": "O–H* + SiMe₃(NMe₂) → O–SiMe₃* + HNMe₂", "sort": "exchange of its NMe₂ with the face's O–H", "lengths_at_its_top_Å": {"O–H, parting": 1.65, "H–N, forming": 1.05, "Si–O, forming": 2.31}, "barrier_eV": {"r²SCAN+rVV10": 0.56, "rev-vdW-DF2": 0.52, "optB88-vdW": 0.49, "HSE06-D3(BJ)": 0.58, "ωB97M-V": 0.5, "spread": "0.09 eV (16%)"}, "top_eV": {"r²SCAN+rVV10": -0.28, "rev-vdW-DF2": -0.27, "optB88-vdW": -0.49, "HSE06-D3(BJ)": -0.3, "ωB97M-V": -0.32, "spread": "0.22 eV (79%)"}, "reaction_energy_with_the_by_product_in_the_gas_eV": {"r²SCAN+rVV10": -1.0, "rev-vdW-DF2": -0.93, "optB88-vdW": -1.06, "ωB97M-V": -1.02}, "desorption_barrier_of_the_by_product_eV": {"r²SCAN+rVV10": 0.41, "rev-vdW-DF2": 0.4, "optB88-vdW": 0.57, "HSE06-D3(BJ)": 0.46, "ωB97M-V": 0.45, "spread": "0.17 eV (41%)"}, "vibrations": "calculated", "log10_prefactor_per_second_at_250_C": 11.9}, "log10_rate_of_the_fastest_reaction_per_site_per_second": {"r²SCAN+rVV10": [0.6, 0.3, 0.0], "rev-vdW-DF2": [0.5, 0.2, 0.0], "optB88-vdW": [3.0, 2.2, 1.7], "HSE06-D3(BJ)": [0.8, 0.4, 0.2], "ωB97M-V": [1.1, 0.6, 0.4], "spread": [2.5, 2.0, 1.7]}}}, "inhibitor_layers": {"Cu(111)": {"form": "a layer of SiC₅H₁₄N from SiMe₃(NMe₂), held by C–Cu bonds (SiMe₃(NMe₂) → SiC₅H₁₄N* + ½ H₂)", "height_Å": 6.2, "bonds_to_the_face": {"C–Cu": {"for_each_molecule": 1.5, "mean_Å": 2.17}, "N–Cu": {"for_each_molecule": 0.2, "mean_Å": 2.19}}, "share_of_the_face_hidden_from_above": 0.98, "widest_opening_from_above_Å": 0.5, "widest_opening_with_one_missing_Å": 5.2, "energy_of_adding_the_first_eV": {"r²SCAN+rVV10": -0.1, "rev-vdW-DF2": 0.21, "optB88-vdW": 0.15, "spread": "0.31 eV (310%)"}, "notes_on_the_results": {"doubts": ["By r²SCAN+rVV10 this form wouldn't be taken up in 100 s at 100 Pa and then stay for a second, between 100 and 300 °C, so the layer may not form.", "At 200 °C, with the inhibitor at 100 Pa and what it gives off at 0.1 Pa, this layer's free energy is about 2.2 eV a cell above that of the clean face, by r²SCAN+rVV10 and a lone molecule's thermal terms. So it would fill only with more of the inhibitor, or less of that gas."]}}, "SiOCH": {"form": "a layer of SiC₃H₉ from SiMe₃(NMe₂), held by Si–O bonds, in place of some of the face's H (SiMe₃(NMe₂) + H* → SiC₃H₉* + C₂H₇N)", "doubts": ["Some of these results are doubtful; see the notes after them."], "molecules_in_the_cell": 1, "molecules_per_nm2": 0.7, "height_Å": 3.1, "bonds_to_the_face": {"Si–O": {"for_each_molecule": 1.0, "mean_Å": 1.65}}, "share_of_the_face_hidden_from_above": 0.2, "widest_opening_from_above_Å": 10.4, "face's_protons_left_in_the_cell": {"O–H": 1}, "energy_of_adding_the_first_eV": {"r²SCAN+rVV10": -1.0, "rev-vdW-DF2": -0.94, "HSE06-D3(BJ)": -1.1, "ωB97M-V": -1.03}, "loss_by_H₂": {"equation": "C₃H₉Si* + H₂ → C₃H₁₀Si + H*", "top_eV": {"r²SCAN+rVV10": 2.55, "rev-vdW-DF2": 2.48, "optB88-vdW": 2.53, "HSE06-D3(BJ)": 2.57, "ωB97M-V": 2.67, "spread": "0.19 eV (7%)"}, "reaction_energy_with_the_by_product_in_the_gas_eV": {"r²SCAN+rVV10": 1.37, "rev-vdW-DF2": 1.31, "optB88-vdW": 1.5, "HSE06-D3(BJ)": 1.38, "ωB97M-V": 1.38, "spread": "0.19 eV (14%)"}, "vibrations": "calculated", "log10_rate_per_molecule_per_second": {"r²SCAN+rVV10": [-27.3, -21.4, -17.4], "rev-vdW-DF2": [-26.5, -20.7, -16.8], "optB88-vdW": [-27.1, -21.2, -17.2], "HSE06-D3(BJ)": [-27.5, -21.5, -17.5], "ωB97M-V": [-28.8, -22.6, -18.4], "spread": [2.3, 1.9, 1.6]}}, "notes_on_the_results": {"doubts": ["The layer that we call full hides 20% of the face, not counting the face's own groups, and has an opening 10.4 Å wide. One more molecule can be added, and only our criterion on its energy stops the layer there."]}}}, "precursor_on_a_full_layer": {"Cu(111)": "It wasn't calculated, since this layer isn't shown to stay at any of these temperatures, by any of the methods.", "SiOCH": {"cell": "1.45 nm², with 121 atoms in the slab and its layer, 1×1 k-points and a cutoff of 540 eV", "whole_molecule": {"held_by": "no bond or hydrogen bond, going by distances", "shortest_distances_Å": {"its Ni to the face's H": 2.52}, "height_of_its_Ni_above_the_undisturbed_layer's_highest_heavy_atom_Å": 0.2, "bader_charge_of_the_bound_molecule_e": 0.03, "binding_energy_eV": {"r²SCAN+rVV10": -0.89, "rev-vdW-DF2": -0.79, "optB88-vdW": -1.2, "HSE06-D3(BJ)": -0.97, "ωB97M-V": -1.01, "spread": "0.41 eV (46%)"}, "vibrations": "estimated", "desorption": {"log10_prefactor_per_second_at_250_C": 19.0, "log10_rate_constant_per_second": {"r²SCAN+rVV10": [9.7, 11.5, 12.7], "rev-vdW-DF2": [10.9, 12.5, "at once"], "optB88-vdW": [6.1, 8.6, 10.2], "HSE06-D3(BJ)": [8.7, 10.7, 12.0], "ωB97M-V": [8.3, 10.4, 11.8], "spread": [4.8, 3.9, null]}}}, "fastest_reaction_by_r²SCAN+rVV10_at_250_C": {"equation": "O–H* + Ni(dmap)₂ → O–Ni(dmap)* + Hdmap", "doubts": ["Some of these results are doubtful; see the notes after them."], "sort": "exchange of its dmap with the face's O–H", "lengths_at_its_top_Å": {"O–H, parting": 1.12, "H–O, forming": 1.31, "Ni–O, forming": 2.42}, "barrier_eV": {"r²SCAN+rVV10": 0.75, "rev-vdW-DF2": 1.26, "optB88-vdW": 1.2, "HSE06-D3(BJ)": 0.54, "ωB97M-V": 0.62, "spread": "0.72 eV (96%)"}, "top_eV": {"r²SCAN+rVV10": -0.14, "rev-vdW-DF2": 0.47, "optB88-vdW": 0.0, "HSE06-D3(BJ)": -0.44, "ωB97M-V": -0.39, "spread": "0.91 eV (650%)"}, "reaction_energy_with_the_by_product_in_the_gas_eV": {"r²SCAN+rVV10": 0.87, "rev-vdW-DF2": 1.19, "optB88-vdW": 0.91, "HSE06-D3(BJ)": 0.43, "ωB97M-V": 0.62, "spread": "0.76 eV (87%)"}, "vibrations": "calculated and estimated", "log10_prefactor_per_second_at_250_C": 14.2, "notes_on_the_results": {"doubts": ["Its saddle wasn't followed down to the reactants and the products."]}}, "log10_rate_of_the_fastest_reaction_per_site_per_second": {"r²SCAN+rVV10": [-4.6, -2.7, -1.8], "rev-vdW-DF2": [-8.4, -5.9, -4.7], "optB88-vdW": [-5.1, -3.0, -1.7], "HSE06-D3(BJ)": [0.0, -0.2, -0.4], "ωB97M-V": [-1.6, -0.2, 0.5], "spread": [8.4, 5.7, 5.2]}, "other_reactions": [{"equation": "O–[C₃H₉Si]* + Ni(dmap)₂ → O–Ni(dmap)* + [C₃H₉Si]dmap, where the inhibitor's group is in square brackets", "doubts": ["Some of these results are doubtful; see the notes after them."], "r²SCAN+rVV10": {"reaction_energy_with_the_by_product_in_the_gas_eV": 1.25}, "notes_on_the_results": {"doubts": ["Its saddle wasn't followed down to the reactants and the products."]}}]}}, "precursor_on_a_layer_with_one_molecule_missing": {"Cu(111)": "It wasn't calculated, since this layer isn't shown to stay at any of these temperatures, by any of the methods.", "SiOCH": "The cell holds one molecule, so this is the clean surface."}, "comparison": {"about": "These are calculated steps on ideal slabs, and no forecast of whether or where a film grows, even where the methods agree. A rule that we built on such steps called 22 of 50 published cases of selective deposition rightly (44%), where always saying “no selectivity” gets 25. What follows comes from the same states as the rates above. The precursor's uptake is how often an empty site gains it for at least a second. Where the bound molecule stays that long, every collision is assumed to count, less any that a calculated saddle before that state turns back. Otherwise it's the collisions times the chance of its likeliest reaction that leaves its central atom there. It has a range where a product can fall back or carry that atom off, or where the whole molecule, if it ignored its neighbours, would fill most sites but leaves within a second, as the further step that uses that state up takes a second or no time. Where r²SCAN+rVV10 has a by-product leave within that second, its calculated exit is the further step, and gives no range. By our own criterion the inhibitor stays where a lone molecule takes the layer's form within 100 s at 100 Pa, and then can't return to the gas within a second. A form that loses an H to a metal, or an acidic one to a bare metallic nitride's N or a metal's adsorbed O (whose hop to the metal is assumed), stays instead unless it's over 0.2 eV uphill in free energy, with that H adsorbed or gone as H₂ at 0.1 Pa, and always where we lack the H's energy. The layer is then taken to be complete, unless heat removes one of its molecules, or takes one over the top of a scission on a metal (other than a β hydrogen's), within a second, which may only thin it, and the precursor then has no rate. Nor has it where a form that wouldn't last crosses such a top, or loses one of two fragments other than H, sooner than it returns to the gas. Otherwise, where no form stays the surface is taken to be clean, though a few molecules may still break there, and where only another form does, whose layer wasn't calculated, the precursor has no rate. A layer is full by our own cut-off on what a further molecule gains, and a missing molecule's site is as it was before the inhibitor came. Further bonds, cross-links and reactions of a molecule's leftover ligands are left out, and only a few sorts of loss were searched. A form that has given off a by-product is assumed not to return, though on a hydroxylated oxide it might, by taking a neighbouring OH's proton.", "the_inhibitor's_fate": {"Cu(111)": {"r²SCAN+rVV10": ["doesn't stay", "doesn't stay", "doesn't stay"], "rev-vdW-DF2": ["doesn't stay", "doesn't stay", "doesn't stay"], "optB88-vdW": ["doesn't stay", "doesn't stay", "doesn't stay"]}, "SiOCH": {"note": "These leave out its decomposition, which has no calculated rate.", "r²SCAN+rVV10": ["stays", "stays", "stays"], "rev-vdW-DF2": ["stays", "stays", "stays"], "optB88-vdW": ["stays", "stays", "stays"], "HSE06-D3(BJ)": ["stays", "stays", "stays"], "ωB97M-V": ["stays", "stays", "stays"]}}, "log10_of_the_precursor's_uptake_on_Cu(111)_over_that_on_SiOCH": {"without the inhibitor": {"r²SCAN+rVV10": [0.9, 0.5, 0.3], "rev-vdW-DF2": [4.8, 3.5, 2.8], "optB88-vdW": ["0.0 to 2.2", 1.4, 0.9], "spread": [4.8, 3.0, 2.5]}}, "at_250_C": {"the inhibitor": "By r²SCAN+rVV10, on Cu(111) the inhibitor doesn't stay, and on SiOCH it stays. On SiOCH one more molecule would still lower the free energy, by about 0.4 eV, so a real layer may be denser, and may block better. On SiOCH the layer that we call full hides only 20% of the face, not counting any groups of the face's own. On SiOCH no rate is given for the layer's loss by heat.", "without the inhibitor": "By r²SCAN+rVV10, on Cu(111) the precursor binds by 2.2 eV and stays, and is assumed to be taken up at every collision, which is an upper limit, as any barrier on its way in is left out. On SiOCH the precursor is taken up by reacting (O–H* + Ni(dmap)₂ → O–Ni(dmap)* + Hdmap), at about 10^4 s⁻¹. Its calculated uptake is within tenfold on the two by r²SCAN+rVV10, but at least tenfold faster on Cu(111) by rev-vdW-DF2 and optB88-vdW. It's over 1 s⁻¹ on both by all 3 methods."}}, "run_times": {"about": "Measured hours of all the calculations that this pair draws on, most of which other records share. A card is a GPU.", "programs": ["dft", "dft", "PET-MAD-S 1.6.0", "dft-python", "simple-dftd3 1.7"], "r²SCAN+rVV10": {"core_hours": 7621.55}, "rev-vdW-DF2": {"core_hours": 228.21}, "optB88-vdW": {"core_hours": 208.82}, "HSE06-D3(BJ)": {"core_hours": 63.92, "card_hours": 0.09}, "ωB97M-V": {"core_hours": 286.07, "card_hours": 0.18}, "searches, and other runs": {"core_hours": 472.19, "card_hours": 0.14}}}